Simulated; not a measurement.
{"formula": "SrFeTi(PO4)3", "space_group": "R3c", "property": "band gap", "method": {"name": "HSE06, without phonons or spin–orbit coupling", "program": "dft", "known_error": "In our tests on 44 magnetic insulators of 3d metals, HSE06 missed the measured gap, mostly an edge of absorption, by 0.7 eV on average, and was usually too wide."}, "notes": ["Excitations within a partly filled d shell can absorb light far below this gap.", "Coordinates of k are in the reciprocal axes of the conventional cell.", "The remaining notes are on the crystal's structure and ground state.", "r²SCAN+U can choose the wrong magnetic order, or give one to a crystal that really has none."], "structure": {"cell": {"a": 8.515, "c": 22.605}, "sites": [["Sr", "6a", 0, 0, 0.0006], ["Fe", "6a", 0, 0, 0.1483], ["Ti", "6a", 0, 0, 0.3493], ["P", "18b", -0.0011, 0.2881, 0.2478], ["O", "18b", 0.0386, 0.1935, 0.908], ["O", "18b", 0.0365, 0.2111, 0.1927], ["O", "18b", 0.1616, 0.4649, 0.9706], ["O", "18b", 0.1578, 0.4798, 0.2557]], "relaxed_in": "r²SCAN+U (U = 2.5 eV on Fe and 1.4 eV on Ti)", "starting_structure": "a calculated one from the Materials Project"}, "values": {"band_gap_eV": 4.05, "gap_type": "direct", "valence_top_at": "Γ", "conduction_bottom_at": "Γ", "least_direct_gap_eV": 4.05, "sizes_of_the_largest_moments_within_atomic_spheres_μB": {"Fe": 4.08}}, "ground_state": {"method": "r²SCAN+U", "program": "dft", "energy_above_hull_meV_per_atom": 4, "band_gap_eV": 2.89, "magnetic_order": "antiferromagnetic"}, "notes_on_the_results": {"notes": ["The conduction bands are as low at a point near k = (0, 0, 0.77), to within 0.01 eV."]}, "run_times": {"this_property": ["HSE06 single point with band energies (36 atoms, 16 k-points, bands at 4 k-points, spin-polarised): 2.3 min on 16 vCPUs (AMD EPYC)."]}}